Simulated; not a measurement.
{"material": "Hf0.25Zr0.75O2 with La on 6.25% of the cation sites and compensating vacancies on 1.56% of the O sites, stress-free", "series": ["Fluorite oxides with 2 La on cation sites and 1 anion vacancy, in a cell of 32 formula units, stress-free: the host changes", "Hf0.25Zr0.75O2 with 2 X on cation sites and 1 anion vacancy, in a cell of 32 formula units, stress-free: the element X changes", "Hf0.25Zr0.75O2 with 2n La on cation sites and n anion vacancies, in a cell of 32 formula units, stress-free: the number n changes"], "method": "Plane-wave PAW DFT in our DFT code, with static nuclei, in a neutral periodic cell of 32 formula units, Zr23Hf7La2O63. Structures were searched with the learned potential PET-MAD, which also proposed the steps, and relaxed on r²SCAN+rVV10's forces at the k-point (¼, ¼, ¼). Values in r²SCAN, PBEsol and LDA are each relaxed again in that functional, on its own lattice, and HSE06's are single points on the r²SCAN+rVV10 structures. Energies, gaps and charges are taken on four k-points that include Γ, after a search for lower electronic states, which also tries spin in the main method, and in the others if the gap is narrow. A gap is between the last filled and the first empty level there, a defect's included. The smooth cutoff is centred at 570 eV, or 510 eV in HSE06. The cell's edges are free and its angles held, but for the monoclinic phase's own. The polar phase's long axis is a, its polar and spacer layers alternate along b, and its polar axis is c. Space groups are those of the pure oxides. Each phase was tested for a plateau by relaxing its atoms further, towards 0.001 eV/Å, and then its cell if they moved, and any fall of over 0.5 meV per formula unit was kept. The cations are in one fixed quasi-random arrangement. Coordinations are Hoppe's effective ones, with their weighted bond lengths. PET-MAD tried each compensating vacancy or guest anion on each site in turn, separately in each stress-free phase. The search for the tetragonal phase leans against forms in which Hf and Zr lose their eighth bond, and of two searches for a sevenfold phase, one that keeps it whole is preferred to one that half collapses. Two cells' levels are lined up by the mean electrostatic potential at their O atoms. There is no vibrational, surface or interface energy.", "known_errors": ["The checks against measurements give mean differences, for r²SCAN+rVV10 unless another method is named. Our marks were set beforehand. A value's is in brackets, and changes between compositions or stresses have to be within 50% of their size, with 80% going the right way.", "The polar phase's lattice constants, against measured ones of HfO2 with Ce, Y or Zr and of ZrO2: 0.6% off on 16 values (mark 1%). This met our marks.", "The HSE06 gap, against a film of Hf0.5Zr0.5O2: 6% too high on 1 value (mark 10%). This met our marks.", "The tetragonal phase's energy over the monoclinic's at 0 K, against the heats of that change in hot HfO2 and ZrO2: 28% too high on 2 values (mark 30%); the change is 98% off. This missed our marks.", "Whether the dopants with which one lab found a high remanent polarisation (Y, La, Sr, Ba, Nd, Sm and Er) favour polar over monoclinic HfO2, at 6.25%, more than those with a low one (Al, Ga, In, Mg, Co and Ni): 42 of 42 pairs go the right way. This met our marks. The order within either group wasn't tested.", "Which way HfO2's phases move with more Y, Sr, Ba, Mg or Ce, against experiment: 5 of 6 go the right way. This met our marks. The wrong one is Mg's.", "Other dopants weren't checked, nor the effects of vacancies or strain.", "VASP's r²SCAN+rVV10 differs by 6% on 23 energies (of 36 meV per formula unit on average).", "In undoped crystals, on 33 energies (of 47 meV per formula unit on average), the differences from the RPA are 6% for r²SCAN+rVV10, 33% for r²SCAN, 13% for PBEsol, 35% for LDA and 50% for HSE06.", "A doped cell's stress-free phases are searched twice, the second time harder. So a lower form may remain.", "Another quasi-random arrangement of the dopants changed 84 energies between phases by 24% on average, and 28 meV per formula unit at most."], "energy_over_the_polar_phase_meV_per_formula_unit": {"monoclinic (P2₁/c)": {"r²SCAN+rVV10": -12.3, "r²SCAN": -26.3, "PBEsol": -28.7, "LDA": -16.3, "HSE06": -35.7, "methods_agree_on_the_sign": "yes"}, "antipolar orthorhombic (Pbca)": {"r²SCAN+rVV10": -8.4, "r²SCAN": -4.8, "PBEsol": -6.2, "LDA": -8.2, "HSE06": -2.4, "methods_agree_on_the_sign": "yes"}, "tetragonal (P4₂/nmc)": {"r²SCAN+rVV10": 10.9, "r²SCAN": 12.9, "PBEsol": 8.8, "LDA": -3.8, "HSE06": 11.7, "methods_agree_on_the_sign": "no"}}, "lowest_of_these": {"r²SCAN+rVV10": "monoclinic", "r²SCAN": "monoclinic", "PBEsol": "monoclinic", "LDA": "monoclinic", "HSE06": "monoclinic"}, "r²SCAN+rVV10_over_the_polar_phase_in_two_other_quasi_random_arrangements_searched_once_meV_per_formula_unit": [{"monoclinic": -16.2, "antipolar": -18.4, "tetragonal": 4.9}, {"monoclinic": -10.4, "antipolar": -9.9, "tetragonal": 4.1}], "changes": {"from": "Hf0.25Zr0.75O2, stress-free", "the monoclinic (P2₁/c) phase's energy over the polar phase's, in meV per formula unit": {"r²SCAN+rVV10": 24.1, "r²SCAN": 26.6, "PBEsol": 25.8, "LDA": 25.4, "HSE06": 28.2, "methods_agree_on_the_sign": "yes"}, "the antipolar orthorhombic (Pbca) phase's energy over the polar phase's, in meV per formula unit": {"r²SCAN+rVV10": 6.9, "r²SCAN": 6.7, "PBEsol": 6.4, "LDA": 6.3, "HSE06": 6.6, "methods_agree_on_the_sign": "yes"}, "the tetragonal (P4₂/nmc) phase's energy over the polar phase's, in meV per formula unit": {"r²SCAN+rVV10": -29.4, "r²SCAN": -30.4, "PBEsol": -29.4, "LDA": -28.4, "HSE06": -31.1, "methods_agree_on_the_sign": "yes"}, "the polar phase's gap, in eV": {"r²SCAN+rVV10": -0.55, "r²SCAN": -0.51, "PBEsol": -0.48, "LDA": -0.52, "HSE06": -0.62, "methods_agree_on_the_sign": "yes"}, "the polar phase's last filled and first empty levels, in eV": {"HSE06": [0.0, -0.61]}}, "phases": {"polar orthorhombic (Pca2₁)": {"search": "PET-MAD relaxed 91 starts, of which 91 kept this phase, and r²SCAN+rVV10 refined 13.", "r²SCAN+rVV10": {"a_b_c_A": [5.291, 5.077, 5.118], "volume_per_cation_site_A3": 34.37, "by_element": {"La": {"coordination": 6.6, "bond_A": 2.395, "bader_charge_e": 2.14}, "Zr": {"coordination": 6.6, "bond_A": 2.145, "bader_charge_e": 2.69}, "Hf": {"coordination": 6.6, "bond_A": 2.127, "bader_charge_e": 2.72}, "O": {"coordination": 3.3, "bond_A": 2.145, "bader_charge_e": -1.35}}, "mean_anion_shifts_from_fluorite_A": {"tetragonal_along_a": 0.352, "polar_along_c": 0.278, "antipolar_along_c": 0.275}, "rms_shift_from_the_pure_phase_A": 0.13}, "r²SCAN": {"a_b_c_A": [5.309, 5.088, 5.134]}, "PBEsol": {"a_b_c_A": [5.279, 5.068, 5.109]}, "LDA": {"a_b_c_A": [5.233, 5.032, 5.067]}, "gap_eV": {"r²SCAN+rVV10": 3.94, "r²SCAN": 3.97, "PBEsol": 3.47, "LDA": 3.45, "HSE06": 5.0}, "lowest_sites_found": [{"what": "anion vacancy", "bonded_sites": ["Hf", "La", "Zr"], "nearest_dopant_A": 2.0}]}, "monoclinic (P2₁/c)": {"search": "PET-MAD relaxed 91 starts, of which 91 kept this phase, and r²SCAN+rVV10 refined 15.", "r²SCAN+rVV10": {"a_b_c_A": [5.287, 5.137, 5.261], "angles_deg": [90.0, 90.0, 98.5], "volume_per_cation_site_A3": 35.33, "by_element": {"La": {"coordination": 6.2, "bond_A": 2.364, "bader_charge_e": 2.14}, "Zr": {"coordination": 6.6, "bond_A": 2.142, "bader_charge_e": 2.67}, "Hf": {"coordination": 6.7, "bond_A": 2.13, "bader_charge_e": 2.72}, "O": {"coordination": 3.4, "bond_A": 2.145, "bader_charge_e": -1.35}}}, "r²SCAN": {"a_b_c_A": [5.332, 5.165, 5.259], "angles_deg": [90.0, 90.0, 98.9]}, "PBEsol": {"a_b_c_A": [5.3, 5.142, 5.243], "angles_deg": [90.0, 90.0, 99.0]}, "LDA": {"a_b_c_A": [5.238, 5.096, 5.211], "angles_deg": [90.0, 90.0, 98.9]}, "gap_eV": {"r²SCAN+rVV10": 3.96, "r²SCAN": 3.97, "PBEsol": 3.47, "LDA": 3.46, "HSE06": 5.0}, "last_filled_and_first_empty_levels'_shifts_from_the_polar_phase_eV": {"HSE06": [-0.03, -0.03]}, "lowest_sites_found": [{"what": "anion vacancy", "bonded_sites": ["La", "Zr", "Zr"], "nearest_dopant_A": 2.1}]}, "antipolar orthorhombic (Pbca)": {"search": "PET-MAD relaxed 91 starts, of which 91 kept this phase, and r²SCAN+rVV10 refined 10.", "r²SCAN+rVV10": {"a_b_c_A": [5.279, 5.051, 5.12], "volume_per_cation_site_A3": 34.13, "by_element": {"La": {"coordination": 6.6, "bond_A": 2.391, "bader_charge_e": 2.14}, "Zr": {"coordination": 6.7, "bond_A": 2.149, "bader_charge_e": 2.68}, "Hf": {"coordination": 6.7, "bond_A": 2.131, "bader_charge_e": 2.72}, "O": {"coordination": 3.4, "bond_A": 2.148, "bader_charge_e": -1.35}}}, "r²SCAN": {"a_b_c_A": [5.29, 5.065, 5.135]}, "PBEsol": {"a_b_c_A": [5.268, 5.044, 5.11]}, "LDA": {"a_b_c_A": [5.229, 5.006, 5.067]}, "gap_eV": {"r²SCAN+rVV10": 4.05, "r²SCAN": 4.1, "PBEsol": 3.58, "LDA": 3.54, "HSE06": 5.11}, "last_filled_and_first_empty_levels'_shifts_from_the_polar_phase_eV": {"HSE06": [-0.05, 0.07]}, "lowest_sites_found": [{"what": "anion vacancy", "bonded_sites": ["Hf", "La", "Zr"], "nearest_dopant_A": 2.0}]}, "tetragonal (P4₂/nmc)": {"search": "PET-MAD relaxed 91 starts, of which 85 kept this phase, and r²SCAN+rVV10 refined 18.", "r²SCAN+rVV10": {"a_b_c_A": [5.216, 5.115, 5.116], "volume_per_cation_site_A3": 34.12, "by_element": {"La": {"coordination": 7.2, "bond_A": 2.417, "bader_charge_e": 2.15}, "Zr": {"coordination": 6.6, "bond_A": 2.151, "bader_charge_e": 2.69}, "Hf": {"coordination": 6.4, "bond_A": 2.132, "bader_charge_e": 2.73}, "O": {"coordination": 3.3, "bond_A": 2.155, "bader_charge_e": -1.35}}, "rms_shift_from_the_pure_phase_A": 0.2, "share_of_Hf_and_Zr_with_eight_bonds_of_those_that_vacancies_allow": 0.84}, "r²SCAN": {"a_b_c_A": [5.261, 5.136, 5.126]}, "PBEsol": {"a_b_c_A": [5.197, 5.105, 5.105]}, "LDA": {"a_b_c_A": [5.131, 5.062, 5.067]}, "gap_eV": {"r²SCAN+rVV10": 4.43, "r²SCAN": 4.4, "PBEsol": 3.97, "LDA": 3.96, "HSE06": 5.57}, "last_filled_and_first_empty_levels'_shifts_from_the_polar_phase_eV": {"HSE06": [-0.07, 0.5]}, "lowest_sites_found": [{"what": "anion vacancy", "bonded_sites": ["La", "Zr", "Zr", "Zr"], "nearest_dopant_A": 2.1}]}, "non-polar orthorhombic (Pbcn)": {"search": "PET-MAD relaxed 163 starts, of which 76 kept this phase, and r²SCAN+rVV10 refined 14.", "not_found": "In r²SCAN+rVV10 it relaxed to a structure nearer to the polar phase. It ended 0.13 Å rms from the pure polar phase, with 0 atoms over 0.7 Å from its sites, and 7% of the way to another variant of it. That end lies at +5.3 meV per formula unit from the polar phase."}}, "r²SCAN+rVV10_structure_of_the_polar_phase": {"cell_A": [[10.583, 0.0, 0.0], [0.0, 10.153, 0.0], [0.0, 0.0, 10.237]], "fractional_positions": {"La": "0.0070 0.0006 0.0057; 0.2474 0.4928 0.2484", "Zr": "0.0150 0.0092 0.4994; 0.9799 0.2476 0.2546; 0.0118 0.5112 0.9999; 0.0157 0.5105 0.5030; 0.9877 0.7399 0.2523; 0.9828 0.7380 0.7459; 0.2368 0.0151 0.2572; 0.2334 0.0050 0.7442; 0.2610 0.2335 0.9817; 0.2636 0.2389 0.5068; 0.2338 0.5096 0.7503; 0.2670 0.7425 0.9973; 0.5154 0.0093 0.0009; 0.5167 0.0066 0.5030; 0.5130 0.5121 0.4957; 0.4860 0.7482 0.2482; 0.4843 0.7420 0.7485; 0.7399 0.0091 0.2494; 0.7659 0.2425 0.5037; 0.7332 0.5144 0.2507; 0.7308 0.5080 0.7469; 0.7647 0.7375 0.9947; 0.7652 0.7445 0.5006", "Hf": "0.9801 0.2432 0.7522; 0.2660 0.7438 0.5008; 0.5019 0.2360 0.2590; 0.4850 0.2419 0.7524; 0.5139 0.5106 0.9948; 0.7330 0.0095 0.7509; 0.7619 0.2464 0.0007", "O": "0.1464 0.1630 0.1342; 0.1156 0.1504 0.3784; 0.1305 0.1441 0.6250; 0.1235 0.1541 0.8657; 0.0503 0.4143 0.1829; 0.1751 0.4055 0.4533; 0.0630 0.4133 0.6932; 0.1900 0.4162 0.9537; 0.1273 0.6606 0.1197; 0.1170 0.6472 0.3800; 0.1358 0.6443 0.6247; 0.1155 0.6391 0.8712; 0.0727 0.9160 0.2142; 0.1905 0.9187 0.4436; 0.0647 0.9089 0.6810; 0.1939 0.9041 0.9168; 0.3869 0.1417 0.1261; 0.3727 0.1120 0.3762; 0.3865 0.1093 0.6254; 0.3688 0.1003 0.8721; 0.4151 0.3544 0.4052; 0.3150 0.3372 0.6856; 0.4282 0.3441 0.9254; 0.3925 0.6217 0.1168; 0.3731 0.6212 0.3789; 0.3813 0.6045 0.6246; 0.3669 0.6068 0.8726; 0.3233 0.8581 0.1703; 0.4319 0.8484 0.4259; 0.3206 0.8403 0.6751; 0.4402 0.8412 0.9261; 0.6362 0.1456 0.1282; 0.6204 0.1426 0.3810; 0.6351 0.1444 0.6299; 0.6110 0.1455 0.8789; 0.5380 0.4097 0.1732; 0.6718 0.4039 0.4217; 0.5638 0.4056 0.6719; 0.6764 0.4087 0.9264; 0.6346 0.6415 0.1243; 0.6159 0.6465 0.3744; 0.6311 0.6427 0.6227; 0.6159 0.6441 0.8727; 0.5705 0.9146 0.1795; 0.6834 0.9088 0.4265; 0.5680 0.9093 0.6784; 0.6849 0.9136 0.9298; 0.8747 0.1237 0.1357; 0.8657 0.1072 0.3805; 0.8841 0.1069 0.6269; 0.8533 0.1191 0.8693; 0.8031 0.3492 0.1776; 0.9259 0.3456 0.4309; 0.8166 0.3429 0.6782; 0.9335 0.3384 0.9339; 0.8808 0.6104 0.1236; 0.8644 0.6080 0.3733; 0.8808 0.6063 0.6233; 0.8622 0.5937 0.8725; 0.8270 0.8510 0.1677; 0.9327 0.8395 0.4338; 0.8140 0.8427 0.6778; 0.9258 0.8191 0.9171"}}, "notes_on_the_results": {"doubts": ["Of the Hf and Zr that could have eight bonds in the tetragonal cell, fewer keep them in r²SCAN (50%) than in r²SCAN+rVV10 (84%). So that cell has distorted there, and part of the difference between the functionals is one of structure."]}, "run_times": ["one phase's search with PET-MAD, and its r²SCAN+rVV10 relaxations in our DFT code, 20 runs (95 atoms): 363 to 3,923 s each on 8 vCPUs (AMD EPYC, AMD EPYC 9755, Intel Xeon).", "tighter r²SCAN+rVV10 relaxations of the phases in our DFT code, 12 runs (95 atoms): 48 to 109 s each on 8 vCPUs (AMD EPYC 9755).", "r²SCAN+rVV10 single points in our DFT code, with a search for lower electronic states and Bader charges (95 atoms): 1,736 s on 8 vCPUs (AMD EPYC 9755).", "the phases, bands and saddle relaxed again in r²SCAN, in our DFT code, with steps from PET-MAD (95 atoms): 1,970 s on 8 vCPUs (AMD EPYC 9755).", "tighter r²SCAN relaxations of the phases in our DFT code (95 atoms): 226 s on 8 vCPUs (AMD EPYC 9755).", "r²SCAN single points in our DFT code, with a search for lower electronic states (95 atoms): 843 s on 8 vCPUs (AMD EPYC 9755).", "the phases, bands and saddle relaxed again in PBEsol, in our DFT code, with steps from PET-MAD (95 atoms): 1,416 s on 8 vCPUs (AMD EPYC 9755).", "tighter PBEsol relaxations of the phases in our DFT code (95 atoms): 220 s on 8 vCPUs (AMD EPYC 9755).", "PBEsol single points in our DFT code, with a search for lower electronic states (95 atoms): 215 s on 8 vCPUs (AMD EPYC 9755).", "the phases, bands and saddle relaxed again in LDA, in our DFT code, with steps from PET-MAD (95 atoms): 2,255 s on 8 vCPUs (AMD EPYC 9755).", "tighter LDA relaxations of the phases in our DFT code (95 atoms): 167 s on 8 vCPUs (AMD EPYC 9755).", "LDA single points in our DFT code, with a search for lower electronic states (95 atoms): 218 s on 8 vCPUs (AMD EPYC 9755).", "HSE06 single points in our DFT code, with a search for lower electronic states (95 atoms): 66 s on one H100.", "r²SCAN+rVV10 single points in our DFT code, with a search for lower electronic states, 2 runs (95 atoms): 207 to 236 s each on 8 vCPUs (AMD EPYC 9755)."]}